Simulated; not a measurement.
{"formula": "Li5CrBr4Cl4", "space_group": "Cmmm", "property": "effective masses", "method": {"name": "r²SCAN+U without spin–orbit coupling or phonons, as the bare bands' conductivity masses, averaged over each edge's carriers at 300 K", "program": "The DFT code and BoltzTraP2 26.3.1"}, "notes": ["A carrier's mass is the harmonic mean over directions.", "The distance to the next band is the least at one k-point, among the states within 0.1 eV of the edge.", "The moments are held in their order, which a real crystal may have lost at 300 K. Another order, even of nearly the same energy, can halve or double a heavy mass.", "Values are capped at 50 mₑ. A heavier mass is only rough, and the interpolation's noise can make it far too light.", "These masses can depend strongly on the U, and with the same U two codes differed by a quarter in one of our tests. Real carriers in such a crystal may hop as small polarons, which are left out.", "The remaining notes are on the crystal's structure and ground state.", "In our tests on five chlorides and bromides, the gap in r²SCAN with a U was up to 1.5 eV too narrow.", "r²SCAN+U can choose the wrong magnetic order, or give one to a crystal that really has none."], "caution": "Some of these results are doubtful; see the notes after them.", "structure": {"cell": {"a": 7.316, "b": 10.748, "c": 7.415}, "sites": [["Li", "2a", 0, 0, 0], ["Li", "8m", 0.25, 0.25, 0.2288], ["Cr", "2d", 0, 0, 0.5], ["Br", "8o", 0.2466, 0, 0.263], ["Cl", "4i", 0, 0.241, 0], ["Cl", "4j", 0, 0.2214, 0.5]], "relaxed_in": "r²SCAN+U (U = 1 eV on Cr)", "starting_structure": "a calculated one, made by putting other elements into a structure from the Materials Project or the Crystallography Open Database and relaxing it with the learned potential PET-OMat"}, "values": {"electron_mass_mₑ": 17, "electron_masses_by_direction_mₑ": {"along a": 11, "along c": 11, "along b": "over 50"}, "electron_density_of_states_mass_mₑ": 12, "effective_density_of_conduction_states_at_300_K_per_cm3": 1e+21, "distance_to_the_next_conduction_band_of_its_spin_eV": 0.01, "hole_mass_mₑ": 1.3, "hole_masses_by_direction_mₑ": {"along a": 0.85, "along c": 0.89, "along b": "over 50"}, "hole_density_of_states_mass_mₑ": 3.5, "effective_density_of_valence_states_at_300_K_per_cm3": 1.6e+20, "distance_to_the_next_valence_band_of_its_spin_eV": 0.14}, "ground_state": {"method": "r²SCAN+U", "program": "dft", "energy_above_hull_meV_per_atom": 12, "magnetic_order": "antiferromagnetic"}, "notes_on_the_results": {"notes": ["Electrons: 11.0 mₑ along a, 11.3 along c and 670 along b, with a harmonic mean of 16.6. Their density-of-states mass, with all bands and valleys, is 11.7 mₑ. At the edge's own wavevector, the next band of its spin lies 0.10 eV higher. Among the states within 0.1 eV of the edge, that vertical distance falls to about 0.01 eV.", "Holes: 0.85 mₑ along a, 0.89 along c and 2800 along b, with a harmonic mean of 1.30. Their density-of-states mass, with all bands and valleys, is 3.51 mₑ. At the edge's own wavevector, the next band of its spin lies 0.48 eV lower. Among the states within 0.1 eV of the edge, that vertical distance falls to about 0.14 eV.", "The magnetic cell is twice as large as the crystal's primitive cell. That folds the bands, so the next band can be the same one, brought from another wavevector."], "on_the_method": {"known_error": "We have no test on magnets or on bands as narrow as its electrons', whose masses depend strongly on the functional and the U, and whose real carriers often hop as small polarons."}}, "run_times": {"this_property": ["r²SCAN+U single point with band energies, 5 runs (28 atoms, 64 k-points, spin-polarised): from 37 s (bands at 33 k-points) to 1.8 min (bands at 264 k-points) on 16 vCPUs (Intel Xeon), summing to 6.8 min.", "BoltzTraP2, band interpolation and Boltzmann transport (28 atoms, 16 bands, 502 irreducible k-points): 5 s on 4 vCPUs (AMD EPYC).", "Together these used 1.8 vCPU-hours."]}}